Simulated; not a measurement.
{"material": "amorphous Ge₂₆Sn₅Se₆₉", "family": "selector and phase-change alloys", "design": {"base": "Se", "second": "Ge", "second_percent": 26, "third": "Sn", "third_percent": 5, "fourth": null, "fourth_percent": 0}, "nominal_atomic_percent": {"Ge": 26.0, "Se": 69.0, "Sn": 5.0}, "method": "One cell of this glass, which learned potentials quenched from the melt and DFT then relaxed. One cell's values scatter about the glass's. The melts were cooled under a load, which was chosen to bring six trial glasses near their measured densities. So fast a quench leaves more disorder than a real glass has, and the composition may really crystallise or unmix. VASP then calculated the cells in r²SCAN+rVV10 at one k-point, without spin. A learned potential proposes how the ions follow a strain or a field, and directions in which it slides are pinned. That can leave one cell's modulus a fifth too high. The moduli are Voigt's averages, an upper bound. Neighbours are counted within 0.4 Å of the sum of their covalent radii but not across four-membered rings, and their means are over the atoms. The mean bond length averages each kind of bond's median. The formation energy is from the elements' crystals and molecules, with no correction. The electrons' responses are plain r²SCAN's. The spectrum is of independent electrons on a finer mesh, with the empty bands raised by HSE06's shift. Tauc's line is fitted where α is 100,000 to 400,000 per cm. The index is at 1550 nm, from that spectrum alone. The index leaves out the defects' absorption, below the Tauc gap or under 0.25 eV in r²SCAN. A nearly gapless cell's index can be a fifth from the others'.", "check_against_measurements": {"summary": "Against measurements on chalcogenide films and glasses, this method's mean error, and its root-mean-square error in a change, were: density 3% low and 4% (32 cases, and 1 with no value); Young's modulus 14% low and 20% (32 cases); index 7% high and 11% (18 cases); dielectric constant κ 4% high and 24% (8 cases, and 2 with no value); Tauc gap 22% low and 29% (27 cases). Over amorphous materials of all sorts, they were 1% high and 2% for 50 bond lengths, and 1% high and 13% for 53 coordination numbers. Between like materials the Tauc gap did no better than predicting no change. There were too few cases to judge dielectric constant κ. No formation energy or thermal conductivity was compared.", "properties": {"density": {"bar": "met", "least_change_taken_as_resolved": "10%"}, "Young's modulus": {"bar": "missed, with an error in a change of 20%, against a bar of 13% and 44% for predicting no change", "least_change_taken_as_resolved": "22%"}, "refractive index": {"bar": "missed, with an error in a change of 11%, against a bar of 3.5% and 22% for predicting no change", "least_change_taken_as_resolved": "13%"}, "mean bond length": {"bar": "missed, with an error in a change of 2.7% among films, against a bar of 2% and 22% for predicting no change", "least_change_taken_as_resolved": "4%"}, "mean coordination number": {"bar": "missed, with an error in a change of 13% (15% among films), against a bar of 10% and 69% for predicting no change", "least_change_taken_as_resolved": "17%"}}, "failed": {"Tauc gap, between like materials": "an error in a change of 29%, against a bar of 9% and 24% for predicting no change"}}, "atoms_in_the_cell": {"Ge": 26, "Se": 69, "Sn": 5}, "density_g_per_cm3": 4.399, "youngs_modulus_gpa": 14.957, "mean_coordination": 2.58, "mean_bond_length_angstrom": 2.416, "formation_energy_ev_per_atom": -0.2, "bulk_modulus_gpa": 11.245, "shear_modulus_gpa": 5.85, "failures": [], "structure_from_the_learned_potential": {"cubic_cell_side_angstrom": 14.359, "positions_angstrom": {"Ge": [[2.648, 11.383, 13.082], [6.488, 12.494, 3.853], [3.373, 4.81, 12.403], [5.925, 2.951, 6.161], [7.773, 10.321, 1.504], [12.125, 1.371, 11.237], [5.216, 12.892, 0.759], [2.027, 8.091, 6.642], [6.63, 11.808, 9.365], [10.448, 3.948, 6.207], [11.891, 9.8, 11.56], [0.333, 1.068, 4.99], [10.075, 2.001, 13.237], [2.334, 2.044, 7.09], [5.729, 5.549, 3.522], [7.607, 5.15, 8.424], [0.668, 10.674, 6.168], [2.867, 5.54, 1.71], [11.856, 10.525, 7.995], [8.287, 6.795, 0.899], [4.156, 10.899, 6.7], [11.842, 2.21, 3.231], [8.885, 14.335, 10.446], [1.235, 2.79, 10.71], [13.605, 11.347, 0.214], [6.997, 5.523, 11.742]], "Se": [[1.267, 9.711, 8.24], [8.896, 5.769, 6.551], [4.443, 0.114, 13.552], [7.224, 14.05, 8.753], [6.957, 11.782, 11.701], [11.115, 4.39, 3.958], [13.072, 12.769, 1.957], [14.312, 0.844, 10.507], [3.903, 6.328, 14.106], [10.65, 7.003, 0.687], [7.202, 8.667, 14.295], [6.646, 2.987, 8.395], [12.455, 11.567, 10.04], [0.07, 5.839, 13.976], [11.548, 0.132, 13.181], [8.777, 12.785, 4.089], [9.245, 12.166, 11.362], [2.871, 9.253, 12.076], [1.7, 0.111, 3.4], [5.599, 3.546, 2.226], [9.958, 8.588, 11.183], [5.352, 3.833, 11.503], [5.166, 14.104, 2.805], [8.055, 1.473, 12.098], [0.822, 0.275, 7.189], [7.553, 4.965, 13.978], [13.735, 8.374, 11.079], [11.514, 10.623, 13.722], [11.577, 3.51, 12.098], [1.728, 5.932, 7.349], [2.509, 12.008, 5.432], [5.916, 6.849, 8.749], [0.43, 9.48, 1.067], [0.472, 12.291, 12.773], [5.06, 5.116, 5.762], [3.27, 3.289, 2.348], [8.122, 10.107, 8.449], [13.531, 2.705, 1.751], [9.999, 10.302, 2.581], [3.986, 7.099, 3.074], [3.572, 11.185, 0.906], [7.918, 6.453, 3.264], [1.177, 3.336, 5.343], [9.341, 2.814, 0.975], [4.296, 1.233, 5.999], [0.142, 4.902, 10.553], [0.646, 8.731, 4.805], [10.914, 8.082, 2.716], [9.696, 11.596, 7.508], [12.362, 0.795, 5.044], [6.332, 7.649, 10.945], [7.573, 12.407, 0.417], [7.685, 2.291, 4.668], [8.882, 4.935, 10.406], [9.343, 1.827, 6.256], [10.027, 0.999, 2.291], [2.202, 6.046, 10.683], [6.117, 12.16, 6.164], [2.185, 2.817, 12.889], [12.247, 4.092, 7.71], [3.094, 2.723, 9.218], [12.941, 11.786, 6.243], [3.895, 12.981, 11.808], [4.337, 11.177, 9.079], [10.82, 0.778, 9.333], [0.58, 6.104, 1.877], [11.82, 8.236, 7.597], [6.087, 10.223, 3.17], [4.331, 8.597, 6.177]], "Sn": [[11.481, 6.794, 9.912], [8.491, 10.302, 5.238], [0.802, 8.211, 13.225], [0.371, 0.373, 1.051], [13.771, 5.501, 5.925]]}}, "structure_relaxed_by_dft": {"cubic_cell_side_angstrom": 14.412, "positions_angstrom": {"Ge": [[2.668, 11.449, 13.069], [6.45, 12.519, 3.866], [3.355, 4.822, 12.488], [5.994, 2.982, 6.243], [7.82, 10.385, 1.515], [12.165, 1.379, 11.3], [5.251, 12.918, 0.743], [2.019, 8.117, 6.647], [6.697, 11.812, 9.439], [10.527, 3.933, 6.253], [12.004, 9.82, 11.51], [0.353, 1.066, 5.017], [10.081, 2.042, 13.285], [2.366, 2.062, 7.146], [5.637, 5.593, 3.619], [7.686, 5.173, 8.534], [0.692, 10.737, 6.131], [2.787, 5.568, 1.711], [11.934, 10.581, 7.956], [8.248, 6.807, 0.961], [4.154, 10.904, 6.746], [11.923, 2.268, 3.254], [8.931, 14.357, 10.513], [1.224, 2.834, 10.737], [13.689, 11.387, 0.127], [6.963, 5.541, 11.854]], "Se": [[1.306, 9.804, 8.216], [9.031, 5.794, 6.692], [4.474, 0.099, 13.593], [7.258, 14.058, 8.826], [7.049, 11.735, 11.773], [11.086, 4.419, 3.976], [13.119, 12.792, 1.884], [14.356, 0.875, 10.553], [3.832, 6.409, 14.177], [10.626, 6.925, 0.78], [7.353, 8.737, 14.311], [6.748, 2.996, 8.467], [12.569, 11.602, 9.996], [0.023, 5.878, 13.996], [11.57, 0.181, 13.286], [8.731, 12.879, 4.077], [9.322, 12.186, 11.429], [2.861, 9.336, 12.012], [1.688, 0.065, 3.431], [5.543, 3.58, 2.339], [10.052, 8.612, 11.168], [5.332, 3.828, 11.615], [5.099, 14.108, 2.808], [8.07, 1.472, 12.129], [0.861, 0.282, 7.223], [7.404, 4.987, 14.119], [13.836, 8.37, 11.019], [11.624, 10.588, 13.69], [11.63, 3.534, 12.126], [1.663, 5.979, 7.402], [2.566, 12.063, 5.426], [5.914, 6.806, 8.843], [0.499, 9.541, 0.983], [0.502, 12.392, 12.771], [5.152, 5.181, 5.919], [3.209, 3.292, 2.265], [8.181, 10.155, 8.445], [13.64, 2.723, 1.789], [10.064, 10.393, 2.493], [3.824, 7.07, 3.211], [3.619, 11.192, 0.831], [7.81, 6.542, 3.319], [1.235, 3.329, 5.365], [9.29, 2.761, 1.0], [4.359, 1.266, 6.084], [0.152, 4.958, 10.586], [0.66, 8.768, 4.784], [10.819, 8.126, 2.762], [9.748, 11.648, 7.493], [12.422, 0.846, 5.075], [6.272, 7.65, 11.033], [7.609, 12.467, 0.41], [7.73, 2.311, 4.72], [8.896, 4.983, 10.56], [9.391, 1.818, 6.288], [10.151, 1.005, 2.272], [2.222, 6.081, 10.746], [6.121, 12.167, 6.187], [2.151, 2.832, 12.941], [12.382, 4.028, 7.695], [3.115, 2.747, 9.278], [13.015, 11.858, 6.201], [3.966, 13.037, 11.818], [4.406, 11.172, 9.129], [10.871, 0.749, 9.39], [0.499, 6.169, 1.845], [11.915, 8.305, 7.552], [6.088, 10.247, 3.147], [4.349, 8.588, 6.243]], "Sn": [[11.541, 6.829, 9.862], [8.501, 10.404, 5.247], [0.843, 8.213, 13.206], [0.388, 0.367, 1.066], [13.85, 5.463, 5.9]]}}, "run_times": ["melt and quench on a learned NEP in LAMMPS, and an anneal on PET-MAD-S 1.6, 6 runs (100 atoms): 785 to 1,139 s each on 4 vCPUs (AMD EPYC, Intel Xeon).", "r²SCAN+rVV10 relaxation in VASP, 6 runs (100 atoms): 643 to 2,071 s each on 16 vCPUs (AMD EPYC, Intel Xeon).", "r²SCAN response to a field in VASP, 4 runs (100 atoms): 976 to 2,341 s each on 16 vCPUs (AMD EPYC, Intel Xeon).", "r²SCAN+rVV10 force constants in VASP, 4 runs (100 atoms): 427 to 822 s each on 16 vCPUs (AMD EPYC, Intel Xeon).", "r²SCAN+rVV10 elastic constants in VASP, 6 runs (100 atoms): 734 to 1,000 s each on 16 vCPUs (AMD EPYC, Intel Xeon).", "HSE06 levels in VASP, 4 runs (100 atoms): 191 to 368 s each on 16 vCPUs (AMD EPYC, Intel Xeon).", "r²SCAN optical spectrum in VASP, 4 runs (100 atoms): 358 to 780 s each on 16 vCPUs (AMD EPYC, Intel Xeon)."]}